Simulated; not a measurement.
{"series": "dissociative adsorption, as the crystal changes (reaction: H₂(g) → H* + H*; face: (0001)-2×2 with metal adatoms; cover of the other sites: none; site: an adatom and the nearest rest atom)", "what_changes": "the crystal", "about": "These values are gathered from the members' own records, and the series may have further members that aren't given here. A pair of members is compared in the methods that have both. The methods disagree on it if two put it in opposite orders, each by more than any stated margin, and it's otherwise too close to tell if one is within that margin. Signs are counted likewise. A percentage is null where the mean size is within the margin. Agreement between methods doesn't show that they're right.", "quantities": [{"quantity": "the barrier from the lowest earlier minimum on the surface to the saddle, in eV", "methods_and_checks": ["Plane-wave PAW DFT on slabs in the DFT code, with no zero-point terms. A learned potential proposed the structures, r²SCAN+rVV10 converged them, and any other method is a single point on those. This sort of step missed our check against measurements. Against 3 measured activation energies of hydrides' and HCl's sticking on Si(001) and Ge(001), with zero-point terms added and the lowest of our mechanisms for each, r²SCAN+rVV10 was off by 0.33 eV on average (98% of their mean size), and too low in each. On the same structures the error was 0.26 eV (77%) in HSE06-D3(BJ), 0.21 eV (62%) in rev-vdW-DF2, 0.19 eV (57%) in RPBE. An apparent activation energy of sticking is only a rough measure of the saddle's energy from the gas. RPBE has no dispersion term, so can put a state that dispersion binds, as it does a large adsorbed molecule, far too high. The methods' agreement is therefore also counted without it."], "members": [{"member": "GaN, at an adatom and the nearest rest atom (bare Ga and bare Ga)", "r²SCAN+rVV10": 0.32, "HSE06-D3(BJ)": 0.38, "rev-vdW-DF2": 0.34, "RPBE": 0.39}, {"member": "InN, at an adatom and the nearest rest atom (bare In and bare In)", "note": "Its own record lists a doubt. One of its states has partly filled levels, and so no true spin state.", "r²SCAN+rVV10": 0.58, "HSE06-D3(BJ)": 0.65, "rev-vdW-DF2": 0.6, "RPBE": 0.71}], "agreement": {"margin": 0.03, "all methods but RPBE": {"on_each_member's_sign": {"agree": 2, "disagree": 0}, "on_each_pair's_order": {"agree": 1, "disagree": 0}}, "all methods": {"on_each_member's_sign": {"agree": 2, "disagree": 0}, "on_each_pair's_order": {"agree": 1, "disagree": 0}}, "HSE06-D3(BJ) against r²SCAN+rVV10": {"on_each_member's_sign": {"agree": 2, "disagree": 0}, "on_each_pair's_order": {"agree": 1, "disagree": 0}, "mean_difference": 0.065, "mean_absolute_difference_as_percent_of_the_mean_size": 14.4, "mean_absolute_difference_in_changes_between_members_as_percent_of_their_mean_size": 3.8}, "rev-vdW-DF2 against r²SCAN+rVV10": {"on_each_member's_sign": {"agree": 2, "disagree": 0}, "on_each_pair's_order": {"agree": 1, "disagree": 0}, "mean_difference": 0.02, "mean_absolute_difference_as_percent_of_the_mean_size": 4.4, "mean_absolute_difference_in_changes_between_members_as_percent_of_their_mean_size": 0.0}, "RPBE against r²SCAN+rVV10": {"on_each_member's_sign": {"agree": 2, "disagree": 0}, "on_each_pair's_order": {"agree": 1, "disagree": 0}, "mean_difference": 0.1, "mean_absolute_difference_as_percent_of_the_mean_size": 22.2, "mean_absolute_difference_in_changes_between_members_as_percent_of_their_mean_size": 23.1}}}, {"quantity": "the largest rise on the whole way from the reactants to the products, any desorption included, in eV", "methods_and_checks": ["Plane-wave PAW DFT on slabs in the DFT code, with no zero-point terms. A learned potential proposed the structures, r²SCAN+rVV10 converged them, and any other method is a single point on those. This sort of step missed our check against measurements. Against 3 measured activation energies of hydrides' and HCl's sticking on Si(001) and Ge(001), with zero-point terms added and the lowest of our mechanisms for each, r²SCAN+rVV10 was off by 0.33 eV on average (98% of their mean size), and too low in each. On the same structures the error was 0.26 eV (77%) in HSE06-D3(BJ), 0.21 eV (62%) in rev-vdW-DF2, 0.19 eV (57%) in RPBE. An apparent activation energy of sticking is only a rough measure of the saddle's energy from the gas. RPBE has no dispersion term, so can put a state that dispersion binds, as it does a large adsorbed molecule, far too high. The methods' agreement is therefore also counted without it."], "members": [{"member": "GaN, at an adatom and the nearest rest atom (bare Ga and bare Ga)", "r²SCAN+rVV10": 0.32, "HSE06-D3(BJ)": 0.38, "rev-vdW-DF2": 0.34, "RPBE": 0.49}, {"member": "InN, at an adatom and the nearest rest atom (bare In and bare In)", "note": "Its own record lists a doubt. One of its states has partly filled levels, and so no true spin state.", "r²SCAN+rVV10": 0.58, "HSE06-D3(BJ)": 0.65, "rev-vdW-DF2": 0.6, "RPBE": 0.78}], "agreement": {"margin": 0.03, "all methods but RPBE": {"on_each_member's_sign": {"agree": 2, "disagree": 0}, "on_each_pair's_order": {"agree": 1, "disagree": 0}}, "all methods": {"on_each_member's_sign": {"agree": 2, "disagree": 0}, "on_each_pair's_order": {"agree": 1, "disagree": 0}}, "HSE06-D3(BJ) against r²SCAN+rVV10": {"on_each_member's_sign": {"agree": 2, "disagree": 0}, "on_each_pair's_order": {"agree": 1, "disagree": 0}, "mean_difference": 0.065, "mean_absolute_difference_as_percent_of_the_mean_size": 14.4, "mean_absolute_difference_in_changes_between_members_as_percent_of_their_mean_size": 3.8}, "rev-vdW-DF2 against r²SCAN+rVV10": {"on_each_member's_sign": {"agree": 2, "disagree": 0}, "on_each_pair's_order": {"agree": 1, "disagree": 0}, "mean_difference": 0.02, "mean_absolute_difference_as_percent_of_the_mean_size": 4.4, "mean_absolute_difference_in_changes_between_members_as_percent_of_their_mean_size": 0.0}, "RPBE against r²SCAN+rVV10": {"on_each_member's_sign": {"agree": 2, "disagree": 0}, "on_each_pair's_order": {"agree": 1, "disagree": 0}, "mean_difference": 0.185, "mean_absolute_difference_as_percent_of_the_mean_size": 41.1, "mean_absolute_difference_in_changes_between_members_as_percent_of_their_mean_size": 11.5}}}, {"quantity": "the saddle's energy from the gas, in eV", "methods_and_checks": ["Plane-wave PAW DFT on slabs in the DFT code, with no zero-point terms. A learned potential proposed the structures, r²SCAN+rVV10 converged them, and any other method is a single point on those. This sort of step missed our check against measurements. Against 3 measured activation energies of hydrides' and HCl's sticking on Si(001) and Ge(001), with zero-point terms added and the lowest of our mechanisms for each, r²SCAN+rVV10 was off by 0.33 eV on average (98% of their mean size), and too low in each. On the same structures the error was 0.26 eV (77%) in HSE06-D3(BJ), 0.21 eV (62%) in rev-vdW-DF2, 0.19 eV (57%) in RPBE. An apparent activation energy of sticking is only a rough measure of the saddle's energy from the gas. RPBE has no dispersion term, so can put a state that dispersion binds, as it does a large adsorbed molecule, far too high. The methods' agreement is therefore also counted without it."], "members": [{"member": "GaN, at an adatom and the nearest rest atom (bare Ga and bare Ga)", "r²SCAN+rVV10": 0.11, "HSE06-D3(BJ)": 0.14, "rev-vdW-DF2": 0.22, "RPBE": 0.49}, {"member": "InN, at an adatom and the nearest rest atom (bare In and bare In)", "note": "Its own record lists a doubt. One of its states has partly filled levels, and so no true spin state.", "r²SCAN+rVV10": 0.45, "HSE06-D3(BJ)": 0.48, "rev-vdW-DF2": 0.53, "RPBE": 0.78}], "agreement": {"margin": 0.03, "all methods but RPBE": {"on_each_member's_sign": {"agree": 2, "disagree": 0}, "on_each_pair's_order": {"agree": 1, "disagree": 0}}, "all methods": {"on_each_member's_sign": {"agree": 2, "disagree": 0}, "on_each_pair's_order": {"agree": 1, "disagree": 0}}, "HSE06-D3(BJ) against r²SCAN+rVV10": {"on_each_member's_sign": {"agree": 2, "disagree": 0}, "on_each_pair's_order": {"agree": 1, "disagree": 0}, "mean_difference": 0.03, "mean_absolute_difference_as_percent_of_the_mean_size": 10.7, "mean_absolute_difference_in_changes_between_members_as_percent_of_their_mean_size": 0.0}, "rev-vdW-DF2 against r²SCAN+rVV10": {"on_each_member's_sign": {"agree": 2, "disagree": 0}, "on_each_pair's_order": {"agree": 1, "disagree": 0}, "mean_difference": 0.095, "mean_absolute_difference_as_percent_of_the_mean_size": 33.9, "mean_absolute_difference_in_changes_between_members_as_percent_of_their_mean_size": 8.8}, "RPBE against r²SCAN+rVV10": {"on_each_member's_sign": {"agree": 2, "disagree": 0}, "on_each_pair's_order": {"agree": 1, "disagree": 0}, "mean_difference": 0.355, "mean_absolute_difference_as_percent_of_the_mean_size": 126.8, "mean_absolute_difference_in_changes_between_members_as_percent_of_their_mean_size": 14.7}}}, {"quantity": "the adsorption energy, in eV", "methods_and_checks": ["Plane-wave PAW DFT on slabs in the DFT code, with no zero-point terms. A learned potential proposed the structures, r²SCAN+rVV10 converged them, and any other method is a single point on those. This sort of step missed our check against measurements. Against 3 measured activation energies of hydrides' and HCl's sticking on Si(001) and Ge(001), with zero-point terms added and the lowest of our mechanisms for each, r²SCAN+rVV10 was off by 0.33 eV on average (98% of their mean size), and too low in each. On the same structures the error was 0.26 eV (77%) in HSE06-D3(BJ), 0.21 eV (62%) in rev-vdW-DF2, 0.19 eV (57%) in RPBE. An apparent activation energy of sticking is only a rough measure of the saddle's energy from the gas. RPBE has no dispersion term, so can put a state that dispersion binds, as it does a large adsorbed molecule, far too high. The methods' agreement is therefore also counted without it."], "members": [{"member": "GaN, at an adatom and the nearest rest atom (bare Ga and bare Ga)", "r²SCAN+rVV10": -0.21, "HSE06-D3(BJ)": -0.24, "rev-vdW-DF2": -0.11, "RPBE": 0.1}, {"member": "InN, at an adatom and the nearest rest atom (bare In and bare In)", "note": "Its own record lists a doubt. One of its states has partly filled levels, and so no true spin state.", "r²SCAN+rVV10": -0.13, "HSE06-D3(BJ)": -0.16, "rev-vdW-DF2": -0.07, "RPBE": 0.08}], "agreement": {"margin": 0.03, "all methods but RPBE": {"on_each_member's_sign": {"agree": 2, "disagree": 0}, "on_each_pair's_order": {"agree": 1, "disagree": 0}}, "all methods": {"on_each_member's_sign": {"agree": 0, "disagree": 2}, "on_each_pair's_order": {"agree": 0, "disagree": 0, "too_close_to_tell": 1}}, "HSE06-D3(BJ) against r²SCAN+rVV10": {"on_each_member's_sign": {"agree": 2, "disagree": 0}, "on_each_pair's_order": {"agree": 1, "disagree": 0}, "mean_difference": -0.03, "mean_absolute_difference_as_percent_of_the_mean_size": 17.6, "mean_absolute_difference_in_changes_between_members_as_percent_of_their_mean_size": 0.0}, "rev-vdW-DF2 against r²SCAN+rVV10": {"on_each_member's_sign": {"agree": 2, "disagree": 0}, "on_each_pair's_order": {"agree": 1, "disagree": 0}, "mean_difference": 0.08, "mean_absolute_difference_as_percent_of_the_mean_size": 47.1, "mean_absolute_difference_in_changes_between_members_as_percent_of_their_mean_size": 50.0}, "RPBE against r²SCAN+rVV10": {"on_each_member's_sign": {"agree": 0, "disagree": 2}, "on_each_pair's_order": {"agree": 0, "disagree": 0, "too_close_to_tell": 1}, "mean_difference": 0.26, "mean_absolute_difference_as_percent_of_the_mean_size": 152.9, "mean_absolute_difference_in_changes_between_members_as_percent_of_their_mean_size": 125.0}}}, {"quantity": "the reaction energy, in eV", "methods_and_checks": ["Plane-wave PAW DFT on slabs in the DFT code, with no zero-point terms. A learned potential proposed the structures, r²SCAN+rVV10 converged them, and any other method is a single point on those. This sort of step missed our check against measurements. Against 3 measured activation energies of hydrides' and HCl's sticking on Si(001) and Ge(001), with zero-point terms added and the lowest of our mechanisms for each, r²SCAN+rVV10 was off by 0.33 eV on average (98% of their mean size), and too low in each. On the same structures the error was 0.26 eV (77%) in HSE06-D3(BJ), 0.21 eV (62%) in rev-vdW-DF2, 0.19 eV (57%) in RPBE. An apparent activation energy of sticking is only a rough measure of the saddle's energy from the gas. RPBE has no dispersion term, so can put a state that dispersion binds, as it does a large adsorbed molecule, far too high. The methods' agreement is therefore also counted without it."], "members": [{"member": "GaN, at an adatom and the nearest rest atom (bare Ga and bare Ga)", "r²SCAN+rVV10": -1.28, "HSE06-D3(BJ)": -1.31, "rev-vdW-DF2": -1.08, "RPBE": -0.8}, {"member": "InN, at an adatom and the nearest rest atom (bare In and bare In)", "note": "Its own record lists a doubt. One of its states has partly filled levels, and so no true spin state.", "r²SCAN+rVV10": -0.71, "HSE06-D3(BJ)": -0.76, "rev-vdW-DF2": -0.5, "RPBE": -0.3}], "agreement": {"margin": 0.03, "all methods but RPBE": {"on_each_member's_sign": {"agree": 2, "disagree": 0}, "on_each_pair's_order": {"agree": 1, "disagree": 0}}, "all methods": {"on_each_member's_sign": {"agree": 2, "disagree": 0}, "on_each_pair's_order": {"agree": 1, "disagree": 0}}, "HSE06-D3(BJ) against r²SCAN+rVV10": {"on_each_member's_sign": {"agree": 2, "disagree": 0}, "on_each_pair's_order": {"agree": 1, "disagree": 0}, "mean_difference": -0.04, "mean_absolute_difference_as_percent_of_the_mean_size": 4.0, "mean_absolute_difference_in_changes_between_members_as_percent_of_their_mean_size": 3.5}, "rev-vdW-DF2 against r²SCAN+rVV10": {"on_each_member's_sign": {"agree": 2, "disagree": 0}, "on_each_pair's_order": {"agree": 1, "disagree": 0}, "mean_difference": 0.205, "mean_absolute_difference_as_percent_of_the_mean_size": 20.6, "mean_absolute_difference_in_changes_between_members_as_percent_of_their_mean_size": 1.8}, "RPBE against r²SCAN+rVV10": {"on_each_member's_sign": {"agree": 2, "disagree": 0}, "on_each_pair's_order": {"agree": 1, "disagree": 0}, "mean_difference": 0.445, "mean_absolute_difference_as_percent_of_the_mean_size": 44.7, "mean_absolute_difference_in_changes_between_members_as_percent_of_their_mean_size": 12.3}}}]}